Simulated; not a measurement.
{"formula": "La2NiGa4Sn2", "space_group": "I4/mmm", "property": "optical response and colour of a metal", "method": {"name": "r²SCAN", "program": "dft", "known_error": "In our tests on 21 metals, its reflectance near 633 nm missed the measured one by 4 percentage points in the median, but by 19 to 28 in copper, TiN and AuAl₂, and in an earlier test by 38 in VN."}, "notes": ["The spectrum is that of independent particles, without local fields or spin–orbit coupling. The free electrons' damping isn't calculated, but taken as 0.1 eV. The transitions between bands are smeared by 0.1 eV, and their lifetimes, which would smooth peaks and dips, are left out.", "A reflectance is a flat surface's at normal incidence, and the colour is that of its mirror reflection in daylight. They and ε are means over polarisations. The film is free-standing and has that mean ε, and the sunlight is AM1.5G. The sphere is far smaller than the wavelength, and a value for a range is a mean over photon energy.", "r²SCAN misplaces the f levels of La, so the transitions from or to them are unreliable.", "The lowest plasmon is taken as the first energy at which ε₁ rises through zero with an ε₂ under 2, or under 5 if that zero is sharp. The strongest peak of energy loss can lie far higher. Over 8 eV ε₁ often grazes zero, so the plasmon can be many eV wide, and another zero could have counted. Its energy hasn't been tested against measurement.", "The remaining notes are on the crystal's structure and ground state.", "r²SCAN puts grey tin, the reference for Sn, about 0.1 eV per atom too far below white tin, the metal (against the real difference in Mehl et al., arXiv:2010.07168). So a metal's formation energy can be about 0.1 eV too high for each Sn atom, as our fit to measured intermetallics also finds, with a wide scatter. That changes its energy above the hull only where elemental Sn is a competing phase."], "values": {"unscreened_plasma_energy_of_free_electrons_eV": 3.98, "least_unscreened_plasma_energy_over_polarisations_eV": 3.79, "polarisation_of_plasmon_and_onset": "none, as they are those of the mean ε", "lowest_plasmon_eV": 13.59, "interband_onset_eV": null, "reflectance_percent": {"450 nm": 57, "550 nm": 60, "633 nm": 64, "650 nm": 65}, "permittivity_at_633_nm": {"ε1": -9.1, "ε2": 23}, "interband_ε2": {"0.5 eV": 82, "0.75 eV": 56, "1 eV": 51, "1.25 eV": 40, "1.5 eV": 33, "2 eV": 23, "3 eV": 15, "5 eV": 9.1}, "plasmonic_quality_−ε1/ε2_at_633_nm": 0.39, "colour_CIELAB": {"L*": 82, "a*": 3, "b*": 3, "C*": 4}, "sunlight_absorbed_by_an_opaque_piece_percent": 34, "daylight_through_a_10_nm_film_percent": 21, "width_of_hyperbolic_range_eV": 0.0, "absorption_of_a_small_sphere_in_water_um2_per_um3": {"400 to 700 nm": 14, "700 to 1350 nm": 3.8}, "mean_interband_ε2_from_800_to_2500_nm": 50}, "structure": {"cell": {"a": 6.523, "c": 9.164}, "sites": [["La", "4d", 0, 0.5, 0.25], ["Ni", "2a", 0, 0, 0], ["Ga", "8h", 0.2715, 0.2715, 0], ["Sn", "4e", 0, 0, 0.2813]], "relaxed_in": "r²SCAN", "starting_structure": "a calculated one from the Alexandria database"}, "ground_state": {"method": "r²SCAN", "program": "dft", "energy_above_hull_meV_per_atom": 131, "magnetic_order": "none"}, "notes_on_the_results": {"notes": ["The free electrons' plasma energy is 3.98 eV (4.1 across c and 3.8 along c). With the transitions between bands, the lowest plasmon lies at 13.59 eV, where the mean ε₁ rises through zero and ε₂, with the free electrons' part, is 0.25.", "Up to 8 eV, the mean ε₂ of the transitions between bands has a local peak of 10 at 4.8 eV. It is already over 1 at 0.3 eV, the lowest energy that is looked at, so no onset is given. A clear window, in which it stays under 1 just above the plasmon, is looked for only where the plasmon lies under 5 eV.", "The absorption of a small sphere of it in water has no strong, clear peak between 0.5 and 5 eV, but rises to 59 μm² per μm³ by 5 eV. The sphere's plasmon needs ε₁ near −3.5 and a small ε₂."]}, "run_times": {"this_property": ["r²SCAN single point with independent-particle optics (9 atoms, 7×7×7 k-mesh, 146 bands, k·p interpolation between the k-points): 2.4 min on 4 vCPUs (Intel Xeon)."]}}